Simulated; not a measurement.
{"formula": "PbFe12O19", "space_group": "P6_3/mmc", "property": "a calculation that gave no result", "of": "relaxed structure and ground state", "method": {"name": "r²SCAN", "program": "ABINIT 10.8.3", "in_general": "The crystal is relaxed with density functional theory in ABINIT, a plane-wave PAW code, using r²SCAN, a meta-GGA functional, with spin. DFT starts from a learned potential's guess (PET-MAD or PET-OMat) where that lies near the starting structure, and from the starting structure too where the guess goes far. A few collinear magnetic orders are tried wherever a moment survives, and the relaxation keeps the starting symmetry unless such an order lowers it. All this is at 0 K, for perfectly ordered crystals, without zero-point energy, spin–orbit coupling, a Hubbard U or long-range dispersion forces. ABINIT's PAW files are the JTH set, which was made with PBE."}, "notes": ["Its times may leave out other runs that it had begun."], "structure": {"relaxed_in": null, "starting_structure": "a calculated one from the Materials Project", "before_relaxation": {"space_group": "P6_3/mmc", "cell": {"a": 5.966, "c": 23.222}, "sites": [["Pb", "2c", "1/3", "2/3", 0.25], ["Fe", "2a", 0, 0, 0], ["Fe", "2b", 0, 0, 0.25], ["Fe", "4f", "1/3", "2/3", 0.5269], ["Fe", "4f", "1/3", "2/3", 0.6909], ["Fe", "12k", 0.1678, 0.3356, 0.1085], ["O", "4e", 0, 0, 0.1522], ["O", "4f", "1/3", "2/3", 0.0562], ["O", "6h", 0.8174, 0.6348, 0.25], ["O", "12k", 0.1518, 0.3036, 0.5505], ["O", "12k", 0.4976, 0.9952, 0.1498]]}}, "notes_on_the_results": {"notes": ["It stopped with an error."]}, "run_times": {"this_calculation": ["The learned potential PET-OMat, first guess at the structure, which DFT may not use (64 atoms): 9 s on 4 vCPUs (Intel Xeon).", "ABINIT, r²SCAN single point, unfinished (64 atoms, 9 k-points, spin-polarised, light settings): 17 s on 16 vCPUs (AMD EPYC).", "Together these used 5.1 vCPU-minutes."]}}